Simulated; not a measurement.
{"formula": "Rb3KPo2", "space_group": "P-4m2", "property": "relaxed structure and formation energy", "method": {"name": "r²SCAN+rVV10", "program": "our DFT code", "known_error": "On compounds with a large volume per atom in our tests, it missed measured formation enthalpies by 0.06 eV per atom and volumes by 1.7% on average."}, "notes": ["A learned potential took the relaxation's first steps, and DFT finished it. No distortion of lower symmetry was looked for, except any that an order of spins or orbitals brings, so the crystal may be unstable against one.", "The values with spin–orbit coupling rest on a further run, with no atom moved. All the others leave it out. In our tests on six compounds, our DFT code and VASP differed by 0.01 eV per atom on average in the coupling's effect on the formation energy.", "The hull is built from a list of measured and predicted phases of these elements, in the same method. Most of those were relaxed by a learned potential and then loosely by DFT, which in a few left the potential's cell as it was.", "Without spin–orbit coupling, which lowers free atoms of Tl, Pb, Bi and Po, the cohesive energy is too high.", "The density takes Po's mass number as 209.", "A label such as Rb1 counts that element's sites, in the structure's order.", "The formation energy is relative to bcc Rb, bcc K and simple cubic Po.", "Our list of phases has no other structure of this formula, so none was compared.", "Nearly all the compounds of Po from which the hull is built are copies of like elements' compounds, so a missing competing phase is likelier than usual.", "Polonium has no stable isotope, so this crystal is radioactive.", "Without spin–orbit coupling, the gap in r²SCAN+rVV10 of a compound of Pb, Bi or Po can be far wider than the real one, as it is in PbTe and Bi₂Te₃.", "With spin–orbit coupling a gap in r²SCAN+rVV10 is usually too narrow, so it needn't be nearer the real one than the gap without."], "values": {"formation_energy_eV_per_atom": -1.055, "energy_above_hull_meV_per_atom": 24, "cohesive_energy_eV_per_atom": 2.44, "band_gap_eV": 1.78, "gap_is_direct": false, "least_direct_gap_eV": 1.83, "density_g_per_cm3": 3.77, "volume_Å3_per_atom": 52.43, "magnetic_order": "none", "formation_energy_with_spin_orbit_eV_per_atom": -0.991, "band_gap_with_spin_orbit_eV": 1.27, "least_direct_gap_with_spin_orbit_eV": 1.3, "dimensions_of_bonding": 3, "is_polar": false, "nearest_neighbours_Å": {"K–Po": 3.68, "Rb–Po": 3.68}, "neighbours": {"Rb1": "4 Po at 3.74 Å, 2 K at 4.28 Å and 4 Rb at 4.28 Å", "Rb2": "4 Po at 3.74 Å and 6 Rb at 4.28 Å", "Rb3": "4 Po at 3.68 Å, 2 Rb at 4.28 Å and 4 K at 4.28 Å", "K": "4 Po at 3.68 Å and 6 Rb at 4.28 Å", "Po": "6 Rb (2 at 3.68 and 4 at 3.74 Å) and 2 K at 3.68 Å"}, "lowest_mixture_of_other_formulas": [{"formula": "RbKPo", "space_group": "Pnma", "share_of_atoms": 0.5, "formation_energy_eV_per_atom": -1.092, "structure_is_by_analogy": true}, {"formula": "Rb2Po", "space_group": "Pnma", "share_of_atoms": 0.5, "formation_energy_eV_per_atom": -1.068, "structure_is_by_analogy": true}], "energy_above_that_mixture_meV_per_atom": 24}, "structure": {"cell": {"a": 6.06, "c": 8.567}, "sites": [["Rb", "1a", 0, 0, 0], ["Rb", "1b", 0.5, 0.5, 0], ["Rb", "1c", 0.5, 0.5, 0.5], ["K", "1d", 0, 0, 0.5], ["Po", "2g", 0, 0.5, 0.2557]], "relaxed_in": "r²SCAN+rVV10", "before_relaxation": {"source": "a guess, made by putting other elements into another crystal's structure, with its cell estimated from like compounds, by learned potentials and a fit to DFT's volumes", "space_group": "P-4m2", "cell": {"a": 6.109, "c": 8.629}, "sites": [["Rb", "1a", 0, 0, 0], ["Rb", "1b", 0.5, 0.5, 0], ["Rb", "1c", 0.5, 0.5, 0.5], ["K", "1d", 0, 0, 0.5], ["Po", "2g", 0, 0.5, 0.2545]]}}, "notes_on_the_results": {"notes": ["The relaxed crystal is itself among the listed phases, one built by analogy with a form of Rb₃KTe₂.", "No moments survive from a start with parallel spins.", "The band gap is indirect, from M to Γ. The least direct gap lies at Γ."]}, "run_times": {"relaxation_and_ground_state": ["The learned potential PET-MAD, first guess at the structure, which DFT may not use (6 atoms): 11 s on 4 vCPUs (AMD EPYC).", "Our DFT code, r²SCAN+rVV10 single point, 2 runs (6 atoms, 36 k-points): 22 s and 63 s (spin-polarised) on 4 vCPUs (Intel Xeon).", "Our DFT code, r²SCAN+rVV10 relaxation, 2 runs (6 atoms): 61 s (108 k-points, 2 steps) and 2.8 min (36 k-points, 10 steps) on 4 vCPUs (Intel Xeon).", "Our DFT code, r²SCAN+rVV10 single point with band energies, 2 runs (6 atoms, 36 k-points): 32 s (bands at 22 k-points) and 83 s (bands at 64 k-points) on 4 vCPUs (Intel Xeon).", "Our DFT code, r²SCAN+rVV10+SOC single point with band energies, 2 runs (6 atoms, 36 k-points): 32 s (bands at 11 k-points) and 2.0 min (with a search for the band edges over many further k-points) on 16 vCPUs (Intel Xeon).", "Together these used 69 vCPU-minutes."]}}